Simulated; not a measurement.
{"formula": "Si2(CN2)N2", "space_group": "Aea2", "property": "shifts of the vibrations at Γ with pressure", "method": {"name": "harmonic modes at Γ, from force constants by perturbation theory in r²SCAN, in cells with 2% less and more volume, with the shape and atoms relaxed", "program": "The DFT code, with our own scripts for the modes and their slopes", "known_error": "In our tests on 14 insulators without moments, half of 62 measured slopes, all under 10 cm⁻¹ per GPa, were met within 0.4, and nine in ten within 1.1."}, "notes": ["A Grüneisen parameter is −d ln ν/d ln V, and a slope is that times the frequency over the bulk modulus, both at zero pressure and 0 K.", "In our tests, two codes' Grüneisen parameters differed by up to 0.15 for lines above 170 cm⁻¹, and mostly by up to 0.4 for those from 90 to 150, and none under 90 was compared. For a line near 90 cm⁻¹ that pressure softens fast, they were −5.9 and −4.4.", "Polar modes are taken at their transverse frequencies.", "Wavevectors q are in the reciprocal axes of the conventional cell. After ≡ comes the shortest equivalent one.", "The remaining notes are on the crystal's structure and ground state.", "The gap in r²SCAN is typically 20 to 30% too narrow, by our tests."], "caution": "Some of these results are doubtful; see the notes after them.", "values": {"highest_mode_slope_cm-1_per_GPa": null, "highest_mode_gruneisen_parameter": null, "least_gruneisen_parameter_of_modes_from_50_cm-1": null, "modes": [{"frequency_cm-1": 99, "symmetry": "B1", "allowed_in": "Raman and infrared", "gruneisen_parameter": null, "slope_cm-1_per_GPa": null, "kinetic_energy_and_motion": "N 73%"}, {"frequency_cm-1": 143, "symmetry": "A1", "allowed_in": "Raman and infrared", "gruneisen_parameter": null, "slope_cm-1_per_GPa": null, "kinetic_energy_and_motion": "N 92%; turns CN₂ groups"}, {"frequency_cm-1": 154, "symmetry": "B2", "allowed_in": "Raman and infrared", "gruneisen_parameter": null, "slope_cm-1_per_GPa": null, "kinetic_energy_and_motion": "N 95%; turns CN₂ groups"}, {"frequency_cm-1": 162, "symmetry": "A2", "allowed_in": "Raman", "gruneisen_parameter": null, "slope_cm-1_per_GPa": null, "kinetic_energy_and_motion": "N 81%, C 17%; shifts CN₂ groups"}, {"frequency_cm-1": 176, "symmetry": "A2", "allowed_in": "Raman", "gruneisen_parameter": null, "slope_cm-1_per_GPa": null, "kinetic_energy_and_motion": "N 87%; turns CN₂ groups"}, {"frequency_cm-1": 192, "symmetry": "A1", "allowed_in": "Raman and infrared", "gruneisen_parameter": null, "slope_cm-1_per_GPa": null, "kinetic_energy_and_motion": "N 70%, Si 18%"}, {"frequency_cm-1": 203, "symmetry": "B2", "allowed_in": "Raman and infrared", "gruneisen_parameter": -0.05, "slope_cm-1_per_GPa": -0.1, "kinetic_energy_and_motion": "N 73%, C 24%; shifts CN₂ groups"}, {"frequency_cm-1": 210, "symmetry": "B1", "allowed_in": "Raman and infrared", "gruneisen_parameter": null, "slope_cm-1_per_GPa": null, "kinetic_energy_and_motion": "N 95%; turns CN₂ groups"}, {"frequency_cm-1": 289, "symmetry": "B1", "allowed_in": "Raman and infrared", "gruneisen_parameter": 0.28, "slope_cm-1_per_GPa": 0.8, "kinetic_energy_and_motion": "Si 54%, N 35%"}, {"frequency_cm-1": 333, "symmetry": "A1", "allowed_in": "Raman and infrared", "gruneisen_parameter": -0.09, "slope_cm-1_per_GPa": -0.3, "kinetic_energy_and_motion": "N 52%, Si 46%"}, {"frequency_cm-1": 389, "symmetry": "A2", "allowed_in": "Raman", "gruneisen_parameter": -0.44, "slope_cm-1_per_GPa": -1.6, "kinetic_energy_and_motion": "N 88%"}, {"frequency_cm-1": 426, "symmetry": "B2", "allowed_in": "Raman and infrared", "gruneisen_parameter": 0.06, "slope_cm-1_per_GPa": 0.2, "kinetic_energy_and_motion": "Si 67%, N 32%"}, {"frequency_cm-1": 436, "symmetry": "B1", "allowed_in": "Raman and infrared", "gruneisen_parameter": 0.41, "slope_cm-1_per_GPa": 1.6, "kinetic_energy_and_motion": "N 80%, Si 16%"}, {"frequency_cm-1": 439, "symmetry": "A1", "allowed_in": "Raman and infrared", "gruneisen_parameter": 0.88, "slope_cm-1_per_GPa": 3.6, "kinetic_energy_and_motion": "N 59%, Si 39%"}, {"frequency_cm-1": 449, "symmetry": "A2", "allowed_in": "Raman", "gruneisen_parameter": -0.01, "slope_cm-1_per_GPa": -0.1, "kinetic_energy_and_motion": "Si 81%, N 18%"}, {"frequency_cm-1": 510, "symmetry": "B2", "allowed_in": "Raman and infrared", "gruneisen_parameter": 0.43, "slope_cm-1_per_GPa": 2.0, "kinetic_energy_and_motion": "N 73%, Si 25%"}, {"frequency_cm-1": 518, "symmetry": "A2", "allowed_in": "Raman", "gruneisen_parameter": 0.64, "slope_cm-1_per_GPa": 3.0, "kinetic_energy_and_motion": "Si 81%, N 16%"}, {"frequency_cm-1": 539, "symmetry": "B1", "allowed_in": "Raman and infrared", "gruneisen_parameter": null, "slope_cm-1_per_GPa": null, "kinetic_energy_and_motion": "C 74%, N 25%; bends CN₂ groups"}, {"frequency_cm-1": 555, "symmetry": "A1", "allowed_in": "Raman and infrared", "gruneisen_parameter": -0.06, "slope_cm-1_per_GPa": -0.3, "kinetic_energy_and_motion": "C 71%, N 27%; bends CN₂ groups"}, {"frequency_cm-1": 556, "symmetry": "B2", "allowed_in": "Raman and infrared", "gruneisen_parameter": null, "slope_cm-1_per_GPa": null, "kinetic_energy_and_motion": "C 72%, N 28%; bends CN₂ groups"}, {"frequency_cm-1": 571, "symmetry": "A2", "allowed_in": "Raman", "gruneisen_parameter": 0.11, "slope_cm-1_per_GPa": 0.6, "kinetic_energy_and_motion": "C 68%, N 29%; bends CN₂ groups"}, {"frequency_cm-1": 629, "symmetry": "B2", "allowed_in": "Raman and infrared", "gruneisen_parameter": 0.6, "slope_cm-1_per_GPa": 3.5, "kinetic_energy_and_motion": "Si 79%, N 16%"}, {"frequency_cm-1": 633, "symmetry": "A2", "allowed_in": "Raman", "gruneisen_parameter": 0.77, "slope_cm-1_per_GPa": 4.5, "kinetic_energy_and_motion": "Si 88%"}, {"frequency_cm-1": 635, "symmetry": "A1", "allowed_in": "Raman and infrared", "gruneisen_parameter": 0.51, "slope_cm-1_per_GPa": 3.0, "kinetic_energy_and_motion": "Si 92%"}, {"frequency_cm-1": 705, "symmetry": "B1", "allowed_in": "Raman and infrared", "gruneisen_parameter": 0.58, "slope_cm-1_per_GPa": 3.8, "kinetic_energy_and_motion": "Si 90%"}, {"frequency_cm-1": 749, "symmetry": "B1", "allowed_in": "Raman and infrared", "gruneisen_parameter": 0.69, "slope_cm-1_per_GPa": 4.8, "kinetic_energy_and_motion": "Si 47%, N 38%, C 15%; stretches Si–N"}, {"frequency_cm-1": 762, "symmetry": "B2", "allowed_in": "Raman and infrared", "gruneisen_parameter": 0.93, "slope_cm-1_per_GPa": 6.5, "kinetic_energy_and_motion": "Si 49%, N 37%; stretches Si–N"}, {"frequency_cm-1": 893, "symmetry": "A1", "allowed_in": "Raman and infrared", "gruneisen_parameter": 1.12, "slope_cm-1_per_GPa": 9.2, "kinetic_energy_and_motion": "N 71%, Si 29%; stretches Si–N"}, {"frequency_cm-1": 898, "symmetry": "B2", "allowed_in": "Raman and infrared", "gruneisen_parameter": 1.08, "slope_cm-1_per_GPa": 9.0, "kinetic_energy_and_motion": "N 82%, Si 17%; stretches Si–N"}, {"frequency_cm-1": 917, "symmetry": "B1", "allowed_in": "Raman and infrared", "gruneisen_parameter": 1.04, "slope_cm-1_per_GPa": 8.8, "kinetic_energy_and_motion": "N 74%, Si 26%; stretches Si–N"}, {"frequency_cm-1": 931, "symmetry": "A2", "allowed_in": "Raman", "gruneisen_parameter": 1.07, "slope_cm-1_per_GPa": 9.2, "kinetic_energy_and_motion": "N 84%, Si 16%; stretches Si–N"}, {"frequency_cm-1": 936, "symmetry": "A1", "allowed_in": "Raman and infrared", "gruneisen_parameter": 1.05, "slope_cm-1_per_GPa": 9.1, "kinetic_energy_and_motion": "N 80%, Si 20%; stretches Si–N"}, {"frequency_cm-1": 961, "symmetry": "B1", "allowed_in": "Raman and infrared", "gruneisen_parameter": 0.97, "slope_cm-1_per_GPa": 8.6, "kinetic_energy_and_motion": "N 96%; stretches Si–N"}, {"frequency_cm-1": 998, "symmetry": "B2", "allowed_in": "Raman and infrared", "gruneisen_parameter": 0.92, "slope_cm-1_per_GPa": 8.5, "kinetic_energy_and_motion": "N 87%; stretches Si–N"}, {"frequency_cm-1": 1005, "symmetry": "A2", "allowed_in": "Raman", "gruneisen_parameter": 0.84, "slope_cm-1_per_GPa": 7.8, "kinetic_energy_and_motion": "N 87%; stretches Si–N"}, {"frequency_cm-1": 1614, "symmetry": "A2", "allowed_in": "Raman", "gruneisen_parameter": null, "slope_cm-1_per_GPa": null, "kinetic_energy_and_motion": "N 98%; stretches C–N symmetrically"}, {"frequency_cm-1": 1626, "symmetry": "A1", "allowed_in": "Raman and infrared", "gruneisen_parameter": null, "slope_cm-1_per_GPa": null, "kinetic_energy_and_motion": "N 97%; stretches C–N symmetrically"}, {"frequency_cm-1": 2273, "symmetry": "B1", "allowed_in": "Raman and infrared", "gruneisen_parameter": null, "slope_cm-1_per_GPa": null, "kinetic_energy_and_motion": "C 69%, N 31%; stretches C–N antisymmetrically"}, {"frequency_cm-1": 2333, "symmetry": "B2", "allowed_in": "Raman and infrared", "gruneisen_parameter": null, "slope_cm-1_per_GPa": null, "kinetic_energy_and_motion": "C 69%, N 31%; stretches C–N antisymmetrically"}], "bulk_modulus_GPa": 108, "percent_change_of_axes_for_1_percent_of_volume": {"a": 0.53, "b": 0.04, "c": 0.43}}, "structure": {"cell": {"a": 5.469, "b": 13.925, "c": 4.85}, "sites": [["Si", "8b", 0.0971, 0.2023, 0], ["C", "4a", 0, 0, 0.0489], ["N", "8b", 0.0286, 0.0856, 0.0551], ["N", "8b", 0.1257, 0.2281, 0.6543]], "relaxed_in": "r²SCAN", "starting_structure": "a calculated one from the Materials Project"}, "ground_state": {"method": "r²SCAN", "program": "dft", "energy_above_hull_meV_per_atom": 85, "magnetic_order": "none"}, "notes_on_the_results": {"notes": ["The lines at 99, 143, 154, 162, 176, 192, 210, 539, 556, 1614, 1626, 2273 and 2333 cm⁻¹ move too unevenly on the two sides to have a single slope. Squeezing and stretching give Grüneisen parameters of −2.59 and −5.46 at 99 cm⁻¹; 6.08 and −2.63 at 143 cm⁻¹; −1.09 and −2.45 at 154 cm⁻¹; 0.19 and −2.73 at 162 cm⁻¹; 4.20 and −0.59 at 176 cm⁻¹; 0.14 and −1.29 at 192 cm⁻¹; −0.90 and −1.83 at 210 cm⁻¹; 0.72 and −0.75 at 539 cm⁻¹; 0.76 and −0.69 at 556 cm⁻¹; 0.06 and 0.31 at 1614 cm⁻¹; 0.07 and 0.30 at 1626 cm⁻¹; 0.12 and 0.32 at 2273 cm⁻¹; 0.14 and 0.34 at 2333 cm⁻¹. Any other figure for such a line is the mean of the two sides', and counts as no value.", "Its harmonic spectrum, by frozen waves, has a mode of 43i cm⁻¹ at the zone-boundary point q = (0, 0, 1) ≡ (0, 1, 0), so the crystal may distort at 0 K, and all of this is for the undistorted structure."]}, "run_times": {"this_property": ["r²SCAN relaxation in a fixed cell, 6 runs (14 atoms, 200 k-points): from 9 s (2 steps) to 18 s (5 steps) on 16 vCPUs (AMD EPYC), summing to 77 s.", "r²SCAN DFPT Γ-point phonons with their ground state, 3 runs (14 atoms, 75 k-points): 18 to 21 s each on 16 vCPUs (AMD EPYC), summing to 58 s.", "Together these used 36 vCPU-minutes."]}}